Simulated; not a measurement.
{"fragment": "SiOC(CH3)(CHC(CH3)(O))", "formula": "SiC5H7O2", "face": "Ru(0001)", "about": "Part of a network of reactions for the thermal atomic layer deposition of Ru on itself. The slab was cut from the crystal at rev-vdW-DF2's lattice (a = 2.711, c = 4.276 Å), and is 6.4 Å thick, with its lowest 50% of atoms held. In rev-vdW-DF2's tests of this slab with Cl, CO and an adatom, a finer k-mesh than the energies' moved an energy of adsorption by up to 0.01 eV (0.5%), a wider cell (where the site was the same) by 0.01 eV (0.6%), and more held layers by 0.07 eV (3.3%), where the percentages are of those energies' mean size.", "method": "Plane-wave PAW DFT. rev-vdW-DF2 made the structures and vibrations, from starts that learned potentials proposed, and r²SCAN+rVV10, optB88-vdW and RPBE are single points on those structures. optB88-vdW is close kin to rev-vdW-DF2, so their agreement shows little, and RPBE has no dispersion, so it binds large fragments too weakly. A star marks what is adsorbed. Each fragment is alone in its cell on a clean face, where a film that grows is crowded and rough. Energies are electronic, with no zero-point energy unless they say so. The slab is Ru64, with its lowest 32 atoms held, in a cell of 1.02 nm² by 25 Å, with a dipole correction. Its k-mesh is 2×2 shifted for structures and 3×3 shifted for energies, which are extrapolated from a Gaussian smearing of 0.2 eV. Each energy had a search for lower electronic states. rev-vdW-DF2's also tested for a magnet, and the other methods have spin only where it found one. Free molecules and solids were relaxed in rev-vdW-DF2 too, in cells and meshes of their own, and each method has one cutoff for them and the slab. Atoms count as bonded within 1.22 times the sum of their covalent radii plus 0.1 Å, and hollows of different stacking aren't told apart. Wavenumbers are with the slab held still, so by the reduced mass the stretch of a bond to one of its atoms is too low, by up to about half where that atom is much the lighter.", "search": "The learned potential PET-MAD relaxed 112 starts, which were made by docking it at random sites. It then tried 96 changes to the lowest. Another learned potential relaxed 144 more starts. DFT relaxed 5 of the proposed structures.", "known_errors": ["Against 9 binding energies of H, O and small molecules on Ru, Rh and Ir, derived from measurements, the mean absolute error was 0.33 eV (29% of the mean size) in rev-vdW-DF2, 0.49 (43%) in r²SCAN+rVV10, 0.33 (29%) in optB88-vdW and 0.29 (25%) in RPBE. In rev-vdW-DF2, all of them were too strong. RPBE's error is mostly that of NH₃ and two alkanes, which it binds too weakly or not at all. In rev-vdW-DF2, 7 differences between them of over 0.2 eV (0.61 on average) were 25% off, and 100% had the right sign. So rev-vdW-DF2 missed our pass mark (0.2 eV and 25%, with differences under 50% off and 85% right in sign). Trends between faces are barely tested. No measured case had a halogen, a precursor or a large ligand, or was on Mo or a compound.", "A random 75 early fragments were searched again, about three times as hard and from another seed. In rev-vdW-DF2 that found a state over 0.1 eV lower (3% of a mean formation energy) in 6 of them, by at most 0.8 eV. The larger ones among them had had about 50 to 65 starts on PET-MAD, where later ones have 112."], "first_starts_that_became_something_else_on_PET-MAD": {"cyclo[C(CH3)(CHC(CH3)(O))OSi]*": 23, "[CH3][C]1[CH][C]2([CH3])[O][Si]2[O]1*": 2, "acac* + Si*": 1, "cyclo[C(CH3)CH(C(CH3)(O))SiO]*": 1, "others": 1}, "formation_energy_eV": {"reaction": "5 CH4(g) + 2 H2O(g) + SiH4(g) → SiOC(CH3)(CHC(CH3)(O))* + 10.5 H2(g)", "rev-vdW-DF2": 2.4, "r²SCAN+rVV10": 2.76, "optB88-vdW": 2.45, "RPBE": 5.46, "range": "3.06 eV, 94% of their mean size (0.36 eV without RPBE)", "signs": "agree"}, "in_rev-vdW-DF2": {"bonded": "C to 1 Ru (×2); O to 2 Ru; C to 2 Ru; Si to 3 Ru", "bonds_to_the_slab_Å": {"C5–Ru(s)": [2.17], "O6–Ru(s)": [2.19, 2.2], "C7–Ru(s)": [2.46, 2.54], "C9–Ru(s)": [2.23], "Si15–Ru(s)": [2.31, 2.39, 2.42]}, "own_bonds_Å": {"C1–C5": 1.51, "C5–O6": 1.38, "C5–C7": 1.45, "C7–C9": 1.46, "C9–C10": 1.51, "C9–O14": 1.44, "O14–Si15": 1.67}, "bader_charge_e": -0.16, "bader_charges_e": {"C1": 0.03, "C5": 0.43, "O6": -0.98, "C7": -0.12, "C9": 0.33, "C10": 0.04, "O14": -1.29, "Si15": 1.26}, "work_function_eV": {"clean": 5.3, "with_it": 4.66}, "d_band_centre_of_the_bonded_atoms_when_clean_eV": -1.46, "largest_move_of_a_slab_atom_Å": 0.16, "wavenumbers_cm-1": "73 116 122 169 184 199 212 233 241 263 274 303 329 359 403 428 449 542 620 691 801 812 845 918 979 994 1006 1032 1131 1183 1221 1342 1345 1374 1395 1404 1423 1424 2880 2903 2941 2976 3002 3012 3018", "poses_and_their_eV_above_it_on_the_structures_mesh": [["C to 1 Ru (×2); O to 2 Ru; C to 2 Ru; Si to 3 Ru", 0.0], ["O to 1 Ru (×2); C to 1 Ru (×2); Si to 3 Ru", 0.05], ["C to 1 Ru (×3); O to 1 Ru; Si to 3 Ru", 0.18], ["O to 1 Ru; Si to 3 Ru", 0.32]], "structure_Å": "C1 0.00 0.00 2.96; H2 -0.34 -0.34 3.95; H3 0.92 0.59 3.07; H4 -0.79 0.65 2.54; C5 0.22 -1.20 2.07; O6 -0.93 -1.90 1.77; C7 1.48 -1.91 2.17; H8 2.31 -1.29 2.52; C9 1.69 -3.35 2.33; C10 2.91 -3.77 3.12; H11 2.71 -3.63 4.20; H12 3.79 -3.18 2.83; H13 3.13 -4.83 2.95; O14 0.55 -4.07 2.86; Si15 -0.35 -4.88 1.71; Ru(s) 0.85 -0.90 0.02; Ru(s) -0.59 -3.17 0.01; Ru(s) -1.89 -0.97 0.02; Ru(s) 2.13 -3.31 0.15; Ru(s) -1.94 -5.64 0.09; Ru(s) 0.93 -5.72 -0.01"}, "doubts": ["Some of these results are doubtful; see the notes after them."], "notes_on_the_results": {"doubts": ["In DFT 1 of its 5 starts didn't stay whole, and the lowest of those became cyclo[C(CH3)(CHC(CH3)(O))OSi]*, so this minimum may be a high and short-lived one, whose energy is no guide to how strongly the face binds it."]}, "run_times": ["a search for a fragment's poses with the learned potential PET-MAD (79 atoms): 675 s on 16 vCPUs (AMD EPYC).", "relaxations with a learned potential, and not DFT (79 atoms): 18 s on one shared H100.", "rev-vdW-DF2 relaxation of a slab, 6 runs (64 to 79 atoms): 29 to 321 s each on 16 vCPUs (AMD EPYC).", "rev-vdW-DF2 single point on a slab, with a search for lower electronic states, 4 runs (64 to 79 atoms): 18 to 469 s each on 16 vCPUs (AMD EPYC).", "r²SCAN+rVV10 single point on a slab, with a search for lower electronic states, 2 runs (64 to 79 atoms): 115 to 224 s each on 16 vCPUs (AMD EPYC).", "optB88-vdW single point on a slab, with a search for lower electronic states, 2 runs (64 to 79 atoms): 35 to 72 s each on 16 vCPUs (AMD EPYC).", "RPBE single point on a slab, with a search for lower electronic states, 2 runs (64 to 79 atoms): 31 to 68 s each on 16 vCPUs (AMD EPYC).", "rev-vdW-DF2 force constants of an adsorbate by finite differences in the DFT code, 3 runs (79 atoms): 507 to 836 s each on 16 vCPUs (AMD EPYC)."]}